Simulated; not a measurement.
{"formula": "Li5Si2As4", "space_group": "C2/m", "property": "electric field gradients and quadrupole couplings", "method": {"name": "r²SCAN", "program": "dft", "known_error": "In our tests on 74 crystals, 83 quadrupole couplings of various elements lay typically 10% from the measured ones, and within 25% four times in five, though small ones can be far off."}, "notes": ["The gradients are for atoms at rest. Vzz is the tensor's principal value of largest size. A coupling is the size of eQVzz/h, for the isotope's tabulated quadrupole moment Q (Stone, IAEA, INDC(NDS)-0833, 2021). A site's number counts its element's sites in the structure's order."], "values": {"sites": {"Li1": {"Vzz_1e21_V_per_m2": -0.27, "asymmetry": 0.12, "isotope": "7Li", "quadrupole_coupling_size_MHz": 0.264, "highest_NQR_line_MHz": 0.132}, "Li2": {"Vzz_1e21_V_per_m2": -0.07, "asymmetry": 0.15, "isotope": "7Li", "quadrupole_coupling_size_MHz": 0.068, "highest_NQR_line_MHz": 0.034}, "Li3": {"Vzz_1e21_V_per_m2": -0.1, "asymmetry": 0.07, "isotope": "7Li", "quadrupole_coupling_size_MHz": 0.1, "highest_NQR_line_MHz": 0.05}, "Si": {"Vzz_1e21_V_per_m2": -1.95, "asymmetry": 0.07}, "As1": {"Vzz_1e21_V_per_m2": -19.0, "asymmetry": 0.38, "Vzz_axis": "at 87° to its shortest bond (to Si)", "isotope": "75As", "quadrupole_coupling_size_MHz": 143, "highest_NQR_line_MHz": 73.1}, "As2": {"Vzz_1e21_V_per_m2": -17.1, "asymmetry": 0.58, "Vzz_axis": "towards a neighbouring Li", "isotope": "75As", "quadrupole_coupling_size_MHz": 128, "highest_NQR_line_MHz": 67.7}}}, "structure": {"cell": {"a": 14.728, "b": 3.579, "c": 8.285, "beta": 110.59}, "sites": [["Li", "2a", 0, 0, 0], ["Li", "4i", 0.3016, 0, 0.8655], ["Li", "4i", 0.3162, 0, 0.4606], ["Si", "4i", 0.0163, 0, 0.6515], ["As", "4i", 0.1303, 0, 0.2974], ["As", "4i", 0.3822, 0, 0.207]], "relaxed_in": "r²SCAN", "starting_structure": "a calculated one from the Alexandria database"}, "ground_state": {"method": "r²SCAN", "program": "dft", "energy_above_hull_meV_per_atom": 47, "magnetic_order": "none"}, "notes_on_the_results": {"notes": ["By Löwdin's projections, As1's p orbital along the axis of Vzz holds 1.70 electrons, and the two across it 1.30 each on average; As2's p orbital along the axis of Vzz holds 1.66 electrons, and the two across it 1.21 each on average. These counts move charge from anions to cations, so they compare only between sites with like neighbours, and to about 0.03 electron. In our tests such counts followed large changes of a gradient, but not always those of about 10%.", "At Li1, Li2, Li3 and Si, a coarser mesh of k-points may change the gradient by up to a quarter, or by 0.04 × 10²¹ V/m² where it is small."]}, "run_times": {"this_property": ["r²SCAN single point with electric field gradients, 2 runs (11 atoms): 5 s (450 k-points) and 20 s (972 k-points) on 16 vCPUs.", "r²SCAN single point (11 atoms, 450 k-points): 15 s on 16 vCPUs (Intel Xeon).", "Together these used 11 vCPU-minutes."]}}